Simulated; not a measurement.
{"formula": "BiTa(P2O7)2", "space_group": "P2_1/c", "property": "band gap", "method": {"name": "HSE06, without phonons or spin–orbit coupling, but for the values that name the coupling", "program": "dft"}, "notes": ["The change that spin–orbit coupling makes to the gap is from HSE06 made self-consistent with it.", "Coordinates of k are in the reciprocal axes of the conventional cell."], "structure": {"cell": {"a": 8.607, "b": 8.44, "c": 8.457, "beta": 91.13}, "sites": [["Bi", "2a", 0, 0, 0], ["Ta", "2d", 0.5, 0, 0.5], ["P", "4e", 0.1285, 0.0876, 0.6009], ["P", "4e", 0.4117, 0.6162, 0.6134], ["O", "2b", 0.5, 0, 0], ["O", "2c", 0, 0, 0.5], ["O", "4e", 0.1041, 0.2374, 0.0873], ["O", "4e", 0.1312, 0.0211, 0.7652], ["O", "4e", 0.2407, 0.605, 0.5915], ["O", "4e", 0.2797, 0.0373, 0.5165], ["O", "4e", 0.4689, 0.5714, 0.7801], ["O", "4e", 0.4759, 0.7195, 0.0752]], "relaxed_in": "r²SCAN", "starting_structure": "a calculated one from the Materials Project"}, "values": {"band_gap_eV": 4.61, "gap_type": "indirect", "valence_top_at": "zone-boundary point k = (0, 0.5, 0.5)", "conduction_bottom_at": "zone-boundary point k = (0.5, 0, 0)", "least_direct_gap_eV": 4.67, "least_direct_gap_at": "Γ", "band_gap_with_spin_orbit_eV": 4.52, "least_direct_gap_with_spin_orbit_eV": 4.59}, "ground_state": {"method": "r²SCAN", "program": "dft", "energy_above_hull_meV_per_atom": 23, "band_gap_eV": 3.59, "band_gap_with_spin_orbit_eV": 3.51, "magnetic_order": "none"}, "notes_on_the_results": {"on_the_method": {"known_error": "In our tests on 35 oxides of early transition metals to which it gave over 4 eV, HSE06's gap was always wider than the measured one, mostly an edge of absorption, by 1.0 eV on average."}}, "run_times": {"this_property": ["HSE06 single point with band energies, 2 runs (40 atoms): 25 s (8 k-points, bands at 1 k-point) and 40 s (12 k-points, bands at 6 k-points) on 16 vCPUs (AMD EPYC).", "HSE06+SOC single point with band energies (40 atoms, 8 k-points, bands at 1 k-point): 94 s on 32 vCPUs (AMD EPYC).", "Together these used 67 vCPU-minutes."]}}